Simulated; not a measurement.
{"formula": "RbAmS4", "space_group": "P4/nbm", "property": "magnetic ground state among collinear orders", "method": {"name": "r²SCAN+rVV10", "program": "dft", "known_error": "On compounds of Ce, Yb and the actinides in our tests, it told rightly whether a magnet has a net moment or is an antiferromagnet in 29 of 41, and gave moments to 30 of 43 that have no magnetic order."}, "notes": ["The moments are spins alone, and a site's is that within a sphere whose radius is about 0.4 of its atom's shortest bond.", "The values with spin–orbit coupling rest on a further run, with no atom moved and the spins started along c. All the others leave it out.", "The polarisation is averaged over about 0.1 eV.", "Nearly all the compounds of Am from which the hull is built are copies of like elements' compounds, so a missing competing phase is likelier than usual.", "A partly filled 5f shell has several states in r²SCAN, and a calculation can end in one that is up to 0.1 eV per atom above the lowest, with another gap and another ranking of the magnetic orders. In our tests against measurement, r²SCAN bound trivalent americium too weakly, by about 0.8 eV for each Am atom, and tetravalent by 0.4. So it can make americium divalent where it really isn't.", "The moments on americium are the spins alone, without the orbital moment. In trivalent americium, the usual kind, the orbital moment cancels the spin, so americium may really have no moment.", "The ground state's two gaps alone don't show whether spin–orbit coupling has inverted the bands.", "r²SCAN+rVV10 can give a metal moments that are too large, or that the real one lacks, and can choose the wrong order."], "caution": "Some of these results are doubtful; see the notes after them.", "structure": {"origin_choice": 2, "cell": {"a": 5.97, "c": 8.266}, "sites": [["Rb", "2a", 0.25, 0.25, 0], ["Am", "2b", 0.25, 0.25, 0.5], ["S", "8m", 0.1261, 0.8739, 0.2971]], "relaxed_in": "r²SCAN+rVV10", "starting_structure": "a guess, made by putting other elements into another crystal's structure, with its cell estimated from like compounds, by learned potentials and a fit to DFT's volumes"}, "values": {"magnetic_order": "ferromagnetic", "kind_of_order_is_decided_in_this_method": false, "net_moment_μB_per_formula_unit": 6.0, "magnetisation_T": 0.47, "site_moments_μB": {"Am": 5.97, "S": -0.06}, "spin_polarisation_at_fermi_level_percent": 100, "whole_band_gap_of_the_insulating_spin_eV": 1.99, "with_spin_orbit": {"sizes_of_spin_moments_μB": {"Am": 5.74}, "net_spin_moment_μB_per_formula_unit": 5.84}, "without_it_on_the_same_k_points": {"sizes_of_spin_moments_μB": {"Am": 5.97}, "net_spin_moment_μB_per_formula_unit": 6.0}, "list_of_orders": [{"order": "spins opposed in none of the Am–Am pairs at 4.22 Å, none at 5.97 Å and all at 8.27 Å", "energy_meV_per_magnetic_atom": 0.0}, {"order": "parallel spins", "energy_meV_per_magnetic_atom": 0}, {"order": "spins opposed in half of the Am–Am pairs at 4.22 Å, all at 5.97 Å and none at 8.27 Å", "energy_meV_per_magnetic_atom": 10.2}, {"order": "spins opposed in half of the Am–Am pairs at 4.22 Å, all at 5.97 Å and all at 8.27 Å", "energy_meV_per_magnetic_atom": 10.7}, {"order": "spins opposed in all of the Am–Am pairs at 4.22 Å, none at 5.97 Å and all at 8.27 Å", "energy_meV_per_magnetic_atom": 24}]}, "ground_state": {"method": "r²SCAN+rVV10", "program": "dft", "energy_above_hull_meV_per_atom": 2}, "notes_on_the_results": {"notes": ["By their coarse meshes of k-points, the list's energies can be several meV off.", "The magnetic order is undecided, since the lowest states are too close to rank with confidence. One of them has opposed spins and no net moment, and the values are for another.", "This is the lowest state found from 13 collinear starts. The list's distances and energies, per Am, are from rougher runs with fewer k-points, on the structure relaxed from parallel spins. With the full k-points, and relaxed only where that promised a gain, the best other state lies within 0.1 meV per Am of it. The list leaves out further states, from +18.7 up.", "It is a half-metal, with its gap in the minority spin. r²SCAN puts the filled 5f levels of americium too high and the empty ones too low, which can close a gap, and then makes its magnetic order and spin polarisation unreliable."]}}